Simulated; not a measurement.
{"formula": "Ca3UO6", "space_group": "P2_1/c", "property": "phonon spectrum", "method": {"name": "harmonic phonons by finite displacements in r²SCAN", "program": "The DFT code for the forces and phonopy 4.13 for the interpolation, with our own scripts for the force constants and sums", "known_error": "In our tests of r²SCAN on insulators without moments, the highest optical frequency at Γ, without any longitudinal shift, was typically 1.3% from the measured one (91 crystals) and the entropy at 298 K 1.2% (62), with nine in ten within about 6 and 4%, but one soft polar mode was 30% too low."}, "notes": ["The force constants are from frozen waves at 8 distinct wavevectors, on a superlattice that is at least 11 Å across.", "The LO–TO splitting is from Born charges and ε∞ found by perturbation theory with r²SCAN.", "The sums over the modes are given whether or not the crystal survives to each temperature, and leave out anharmonicity and thermal expansion.", "An instability between the calculated wavevectors could be missed, as could a weak one to a uniform strain.", "The Debye temperature is that of a Debye spectrum with the same mean frequency, and can lie far from the usual one, which rests on the sound waves.", "The dispersion's lines are in the reciprocal axes of the conventional cell, and run from Γ up to the wave that doubles the primitive cell. A point with * is interpolated, which is least sure for the lowest branches, and can make a real mode imaginary. At ζ = 0 the longitudinal modes have their shift for that direction.", "Wavevectors q are in the reciprocal axes of the conventional cell.", "The vibrations are calculated without spin–orbit coupling, which can shift them with such heavy atoms.", "The remaining notes are on the crystal's structure and ground state.", "A real form can lie above another if it is made at high pressure or temperature. DFT can also misrank two forms, as r²SCAN puts rutile above anatase, and hcp Co above bcc.", "Where empty 5f levels set the gap, that in r²SCAN can be far narrower than a hybrid functional's, and we haven't tested it against measurement.", "With spin–orbit coupling a gap in r²SCAN is usually too narrow, so it needn't be nearer the real one than the gap without."], "caution": "Some of these results are doubtful; see the notes after them.", "structure": {"cell": {"a": 5.713, "b": 5.954, "c": 10.013, "beta": 123.97}, "sites": [["Ca", "2a", 0, 0, 0], ["Ca", "4e", 0.224, 0.0541, 0.7409], ["U", "2d", 0.5, 0, 0.5], ["O", "4e", 0.1482, 0.1786, 0.4444], ["O", "4e", 0.2398, 0.7145, 0.4172], ["O", "4e", 0.3979, 0.0705, 0.2677]], "relaxed_in": "r²SCAN", "starting_structure": "a calculated one from the Materials Project"}, "values": {"has_imaginary_modes": null, "highest_frequency_cm-1": 727, "optical_frequencies_at_gamma_cm-1": [56, 65, 88, 117, 117, 130, 130, 143, 159, 169, 177, 183, 184, 184, 193, 196, 206, 207, 211, 237, 245, 247, 252, 253, 260, 271, 274, 275, 281, 281, 288, 300, 331, 336, 336, 346, 347, 370, 370, 372, 386, 389, 391, 402, 419, 431, 447, 474, 491, 502, 510, 548, 565, 574, 580, 721, 723], "frequencies_at_zone_boundary_cm-1": {"q = (1/2, 0, 0)": [9, 76, 78, 92, 95, 97, 98, 101, 116, 121, 145, 146, 151, 158, 166, 174, 179, 185, 202, 202, 209, 219, 226, 229, 241, 258, 263, 264, 273, 278, 278, 280, 299, 302, 319, 321, 346, 347, 347, 354, 362, 364, 366, 367, 398, 403, 410, 413, 452, 474, 490, 499, 503, 514, 517, 533, 656, 672, 724, 727], "q = (1/2, 1/2, 1/2)": [53, 53, 91, 91, 92, 92, 114, 114, 135, 135, 137, 137, 151, 151, 182, 182, 184, 184, 205, 205, 212, 212, 225, 225, 227, 227, 240, 240, 286, 286, 299, 299, 305, 305, 319, 319, 332, 332, 354, 354, 355, 355, 365, 365, 389, 389, 410, 410, 474, 474, 512, 512, 529, 529, 590, 590, 592, 592, 724, 724], "q = (0, 0, 1/2)": [55, 55, 60, 60, 78, 78, 97, 97, 137, 137, 155, 155, 172, 172, 189, 189, 191, 191, 198, 198, 219, 219, 231, 231, 247, 247, 260, 260, 271, 271, 284, 284, 291, 291, 310, 310, 340, 340, 358, 358, 370, 370, 381, 381, 395, 395, 412, 412, 448, 448, 479, 479, 516, 516, 558, 558, 636, 636, 722, 722], "q = (1/2, 0, 1/2)": [59, 59, 73, 73, 87, 87, 103, 103, 132, 132, 142, 142, 157, 157, 166, 166, 185, 185, 199, 199, 217, 217, 240, 240, 245, 245, 255, 255, 276, 276, 284, 284, 307, 307, 310, 310, 342, 342, 350, 350, 367, 367, 369, 369, 399, 399, 406, 406, 463, 463, 482, 482, 519, 519, 531, 531, 663, 663, 725, 725], "q = (0, 1/2, 0)": [62, 62, 69, 69, 98, 98, 117, 117, 129, 129, 141, 141, 158, 158, 167, 167, 187, 187, 202, 202, 223, 223, 242, 242, 248, 248, 259, 259, 274, 274, 288, 288, 299, 299, 302, 302, 342, 342, 349, 349, 367, 367, 375, 375, 387, 387, 423, 423, 451, 451, 477, 477, 524, 524, 544, 544, 659, 659, 723, 723], "q = (0, 1/2, 1/2)": [66, 66, 72, 72, 84, 84, 118, 118, 127, 127, 143, 143, 159, 159, 187, 187, 187, 187, 196, 196, 210, 210, 244, 244, 250, 250, 262, 262, 277, 277, 288, 288, 293, 293, 302, 302, 348, 348, 349, 349, 364, 364, 377, 377, 397, 397, 412, 412, 456, 456, 496, 496, 498, 498, 542, 542, 661, 661, 723, 723], "q = (1/2, 1/2, 0)": [81, 81, 85, 85, 102, 102, 114, 114, 125, 125, 137, 137, 149, 149, 168, 168, 176, 176, 191, 191, 218, 218, 220, 220, 241, 241, 258, 258, 283, 283, 300, 300, 305, 305, 313, 313, 343, 343, 351, 351, 357, 357, 365, 365, 396, 396, 412, 412, 460, 460, 488, 488, 545, 545, 583, 583, 604, 604, 724, 724]}, "dispersion_cm-1": {"(ζ, 0, 0)": {"ζ = 0": [0, 0, 0, 61, 65, 88, 117, 117, 130, 130, 143, 160, 169, 177, 184, 184, 193, 196, 206, 207, 211, 211, 237, 247, 252, 252, 253, 269, 271, 275, 275, 281, 281, 290, 300, 336, 337, 341, 346, 347, 370, 372, 386, 389, 391, 398, 419, 421, 431, 447, 474, 493, 502, 528, 548, 574, 580, 696, 721, 723], "ζ = 1/4*": [35, 51, 61, 74, 79, 93, 94, 116, 130, 139, 147, 150, 157, 158, 167, 176, 184, 190, 197, 201, 209, 223, 234, 241, 251, 254, 261, 263, 272, 277, 279, 280, 286, 291, 311, 332, 336, 344, 352, 357, 368, 369, 373, 375, 402, 402, 405, 415, 447, 466, 470, 496, 501, 520, 528, 556, 627, 683, 722, 726], "ζ = 1/2": [9, 76, 78, 92, 95, 97, 98, 101, 116, 121, 145, 146, 151, 158, 166, 174, 179, 185, 202, 202, 209, 219, 226, 229, 241, 258, 263, 264, 273, 278, 278, 280, 299, 302, 319, 321, 346, 347, 347, 354, 362, 364, 366, 367, 398, 403, 410, 413, 452, 474, 490, 499, 503, 514, 517, 533, 656, 672, 724, 727]}, "(0, ζ, 0)": {"ζ = 0": [0, 0, 0, 56, 69, 88, 117, 117, 130, 130, 145, 159, 174, 177, 183, 184, 189, 193, 196, 207, 209, 211, 239, 245, 247, 252, 253, 260, 272, 274, 275, 281, 288, 299, 300, 331, 337, 346, 347, 353, 370, 370, 386, 386, 391, 393, 402, 419, 431, 447, 474, 491, 510, 537, 565, 574, 579, 690, 721, 723], "ζ = 1/4*": [40, 44, 72, 77, 84, 86, 103, 111, 131, 133, 143, 144, 154, 170, 177, 186, 188, 195, 199, 201, 217, 218, 230, 238, 240, 256, 262, 266, 271, 282, 282, 284, 290, 294, 300, 322, 337, 345, 348, 355, 367, 369, 375, 380, 387, 399, 408, 422, 436, 456, 471, 489, 517, 532, 534, 569, 620, 682, 722, 723], "ζ = 1/2": [62, 62, 69, 69, 98, 98, 117, 117, 129, 129, 141, 141, 158, 158, 167, 167, 187, 187, 202, 202, 223, 223, 242, 242, 248, 248, 259, 259, 274, 274, 288, 288, 299, 299, 302, 302, 342, 342, 349, 349, 367, 367, 375, 375, 387, 387, 423, 423, 451, 451, 477, 477, 524, 524, 544, 544, 659, 659, 723, 723]}, "(0, 0, ζ)": {"ζ = 0": [0, 0, 0, 65, 84, 88, 117, 117, 130, 143, 146, 163, 169, 177, 184, 184, 191, 193, 196, 206, 211, 223, 237, 247, 252, 253, 253, 260, 271, 274, 275, 281, 281, 291, 300, 334, 336, 337, 346, 361, 370, 372, 385, 386, 389, 391, 410, 419, 431, 447, 474, 502, 510, 548, 556, 574, 580, 657, 721, 723], "ζ = 1/4*": [30, 32, 53, 63, 78, 85, 94, 118, 127, 151, 160, 162, 164, 167, 183, 183, 190, 193, 197, 208, 215, 219, 238, 241, 242, 255, 256, 261, 265, 276, 280, 283, 288, 292, 298, 326, 335, 347, 347, 360, 371, 372, 378, 387, 392, 396, 408, 417, 434, 456, 466, 502, 513, 527, 556, 562, 610, 652, 721, 723], "ζ = 1/2": [55, 55, 60, 60, 78, 78, 97, 97, 137, 137, 155, 155, 172, 172, 189, 189, 191, 191, 198, 198, 219, 219, 231, 231, 247, 247, 260, 260, 271, 271, 284, 284, 291, 291, 310, 310, 340, 340, 358, 358, 370, 370, 381, 381, 395, 395, 412, 412, 448, 448, 479, 479, 516, 516, 558, 558, 636, 636, 722, 722]}}, "density_of_states": {"bin_width_cm-1": 40, "percent_of_modes": [0, 6, 8, 8, 10, 8, 9, 10, 7, 9, 4, 4, 5, 3, 1, 1, 2, 0, 3]}, "mean_frequency_cm-1": 302, "mean_frequency_by_element_cm-1": {"Ca": 215, "U": 168, "O": 369}, "debye_temperature_of_the_mean_frequency_K": 580, "widest_gap_cm-1": 23, "branch_groups": [{"branches": 48, "range_cm-1": [0, 424], "kinetic_energy_percent": {"O": 52, "Ca": 37, "U": 11}}, {"branches": 10, "range_cm-1": [431, 698], "kinetic_energy_percent": {"O": 92}}, {"branches": 2, "range_cm-1": [721, 727], "kinetic_energy_percent": {"O": 98}}], "zero_point_energy_meV_per_atom": 56.2, "vibrational_free_energy_meV_per_atom": {"50 K": 56, "100 K": 54, "200 K": 43, "298 K": 24, "600 K": -73, "1000 K": -258}, "vibrational_entropy_J_per_K_mol_atoms": {"50 K": 1.6, "100 K": 5.8, "200 K": 14.9, "298 K": 22.4, "600 K": 38.0, "1000 K": 50.3}, "isochoric_heat_capacity_J_per_K_mol_atoms": {"50 K": 3.4, "100 K": 9.2, "200 K": 17.0, "298 K": 20.4, "600 K": 23.6, "1000 K": 24.4}, "isochoric_specific_heat_at_298_K_J_per_g_K": 0.45, "mean_on_site_force_constant_N_per_m": {"Ca": 128, "U": 684, "O": 154}, "rms_displacement_along_one_axis_at_298_K_Å": null, "rms_displacement_along_one_axis_at_0_K_Å": null, "rms_displacement_by_axis_at_298_K_Å": null}, "ground_state": {"method": "r²SCAN", "program": "dft", "energy_above_hull_meV_per_atom": 25, "magnetic_order": "none"}, "notes_on_the_results": {"notes": ["The mode of 9 cm⁻¹ at q = (1/2, 0, 0) is within the calculation's noise of zero, and so might be imaginary.", "The optical frequencies at Γ are without the shift of the longitudinal modes, which takes none above the highest.", "The zone's boundary is listed only where a wave doubles the cell. The softest mode there has 65% of its kinetic energy on O and 35% on Ca. O moves furthest.", "A mode at Γ or on the zone's boundary is too soft, beside the calculation's noise, to be sure of its frequency or that it's real, so the displacements are unsettled and may be far off, and the sums at 50 to 200 K are less sure than the rest.", "The remaining notes are on the crystal's structure and ground state.", "The crystal lies 25 meV per atom above another structure of this formula, one from the Materials Project in space group R-3."]}, "run_times": {"this_property": ["r²SCAN single point (20 atoms, 96 k-points): 35 s on 4 vCPUs (Intel Xeon).", "r²SCAN single point, 145 runs: from 10 s (20 atoms, 96 k-points) to 66 s (40 atoms, 48 k-points) on 16 vCPUs, summing to 70 min.", "r²SCAN DFPT permittivity and Born charges with their ground state (20 atoms, 60 k-points, 96-point k-mesh for the field's response in a reduced basis): 2.8 min on 16 vCPUs (AMD EPYC).", "phonopy, phonon spectrum and thermal properties from given force constants (20 atoms): 5 s on 4 vCPUs (AMD EPYC).", "phonopy, phonon density of states from given force constants (20 atoms): 3 s on 4 vCPUs (AMD EPYC).", "phonopy, phonon dispersion from given force constants (20 atoms): 2 s on 4 vCPUs (AMD EPYC).", "Together these used 20 vCPU-hours."]}}